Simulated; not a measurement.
{"step": "SiH3SiHSiH3* → SiH3SiH* + SiH3*", "face": "PtSi(011)", "about": "Part of a network of reactions for the thermal atomic layer deposition of PtSi on itself. The slab was cut from the crystal at rev-vdW-DF2's lattice (a = 5.657, b = 3.626, c = 5.967 Å), and is 8.2 Å thick, with its lowest 50% of atoms held and Si outermost. In rev-vdW-DF2 it had the lowest surface energy of 37 endings of 9 low-index faces that aren't polar, each in its smallest cell, at chemical potentials midway between those of the film's equilibria with its two neighbouring solids. In rev-vdW-DF2's tests of this slab with Cl, CO and an adatom, a finer k-mesh than the energies' moved an energy of adsorption by up to 0.02 eV (1.4%), and more held layers by 0.11 eV (9.7%), where the percentages are of those energies' mean size.", "method": "Plane-wave PAW DFT in our DFT code. rev-vdW-DF2 made the structures and vibrations, from starts that learned potentials proposed, and r²SCAN+rVV10, optB88-vdW and RPBE are single points on those structures. optB88-vdW is close kin to rev-vdW-DF2, so their agreement shows little, and RPBE has no dispersion, so it binds large fragments too weakly. A star marks what is adsorbed. Each fragment is alone in its cell on a clean face, where a film that grows is crowded and rough. Energies are electronic, with no zero-point energy unless they say so. The slab is Pt48Si48, with its lowest 48 atoms held, in a cell of 1.58 nm² by 25 Å, with a dipole correction. Its k-mesh is 2×2 shifted for structures and 2×2 shifted for energies, which are extrapolated from a Gaussian smearing of 0.2 eV. Each energy had a search for lower electronic states. rev-vdW-DF2's also tested for a magnet, and the other methods have spin only where it found one. Wavenumbers are with the slab held still, so by the reduced mass the stretch of a bond to one of its atoms is too low, by up to about half where that atom is much the lighter. Reactants and products are each at their lowest found, and apart, from runs that aren't among those timed here. Atoms count as bonded within 1.22 times the sum of their covalent radii plus 0.1 Å, and hollows of different stacking aren't told apart.", "search": "The learned potential PET-MAD began 18 scans and 40 guesses with the bonds half made, and refined the lowest, which it also tried at 24 other places. Another learned potential climbed from 32 copies of the lowest tops. DFT tried 4 of the lowest paths, and a lower one may exist. Moves between sites and conformers are taken to be faster than the step. One calculator jumped between all these structures, which is the likely cause of any warning on its trajectory's energy.", "known_errors": ["Against 15 barriers of small molecules on Ru, Rh, Ir and NiAl, derived from measurements (three are those of functionals that match molecular beams, one of them RPBE), the mean absolute error was 0.41 eV (46% of the mean size) in rev-vdW-DF2, 0.50 (55%) in r²SCAN+rVV10, 0.35 (39%) in optB88-vdW and 0.16 (18%) in RPBE. On average rev-vdW-DF2 put the 7 from the gas 0.56 eV (77%) too low, the 5 splittings on the surface 0.29 eV (31%) too low and the 3 recombinations 0.28 eV (22%) too high. In rev-vdW-DF2, 29 differences between them of over 0.2 eV (0.87 on average) were 58% off, and 86% had the right sign. So rev-vdW-DF2 missed our pass mark (0.2 eV and 25%, with differences under 50% off and 85% right in sign). RPBE met it. Trends between faces are barely tested. No measured case had a halogen, a precursor or a large ligand, or was on Mo or a silicide.", "A random 162 steps were searched again on PET-MAD alone, about three times as hard and from another seed. In rev-vdW-DF2 its top was over 0.1 eV lower (about 14% of a typical barrier) in 24, and that much higher in 11. Only 10 of the lower ones were converged saddles that lead to the products, and those were at most 0.5 eV lower.", "As a test of the program alone, VASP made r²SCAN+rVV10 single points on the same structures for 1099 steps of smaller fragments without spin. Its barriers differed from our DFT code's by a mean 0.004 eV (0.6% of their mean size), and by at most 0.03."], "outcome": "The top is a saddle that was converged on DFT's forces, with a negative curvature along its mode. DFT relaxations from its two sides gave the structures before and after it. Those could stop at 0.05 eV/Å, so either may be a shelf and no true minimum.", "top_above_the_reactants_eV": {"rev-vdW-DF2": 0.68, "r²SCAN+rVV10": 0.74, "optB88-vdW": 0.77, "RPBE": 0.98, "range": "0.30 eV, 38% of their mean size (0.09 eV without RPBE)"}, "reaction_energy_eV": {"rev-vdW-DF2": -0.45, "r²SCAN+rVV10": -0.47, "optB88-vdW": -0.36, "RPBE": -0.23, "range": "0.24 eV, 64% of their mean size (0.11 eV without RPBE)", "signs": "agree"}, "rates": {"about": "By transition-state theory, at kT/h over the highest in free energy of the top and the two sides, with no tunnelling, diffusion or count of equivalent paths. Where two fragments meet, a constant is per site, and is to be multiplied by both coverages. The adsorbate's atoms vibrate harmonically on a rigid slab, with imaginary modes and those under 50 cm⁻¹ raised to that, which understates the entropy of what is loosely bound.", "°C": [200, 300, 400], "forward": {"rev-vdW-DF2_zero_point_change_to_the_top_eV": -0.03, "rev-vdW-DF2_prefactor_over_the_top_at_300_°C_per_s": "9.9e+11", "log10_rate_constant_per_s": {"rev-vdW-DF2": [5.0, 6.2, 7.1], "r²SCAN+rVV10": [4.3, 5.7, 6.6], "optB88-vdW": [4.0, 5.4, 6.4], "RPBE": [1.8, 3.6, 4.9], "range": [3.2, 2.6, 2.2], "range_without_RPBE": [1.0, 0.8, 0.7]}}, "backward": {"rev-vdW-DF2_zero_point_change_to_the_top_eV": -0.02, "rev-vdW-DF2_prefactor_over_the_top_at_300_°C_per_s": "1.7e+12", "log10_rate_constant_per_s": {"rev-vdW-DF2": [0.3, 2.4, 3.9], "r²SCAN+rVV10": [-0.6, 1.7, 3.3], "optB88-vdW": [0.3, 2.4, 3.9], "RPBE": [-0.5, 1.7, 3.3], "range": [0.9, 0.7, 0.6], "range_without_RPBE": [0.9, 0.7, 0.6]}}}, "in_rev-vdW-DF2": {"apart": {"SiH3SiHSiH3*": "Si to 1 Si", "SiH3*": "Si to 1 Si", "SiH3SiH*": "Si to 2 Pt and 1 Si"}, "along_the_path": {"before": {"eV_against_the_top_on_the_structures_mesh": 0.0, "parting_Si1–Si5_Å": 2.9, "bonded": "Si to 1 Si; Si to 1 Pt and 1 Si"}, "top": {"eV_against_the_top_on_the_structures_mesh": 0.0, "parting_Si1–Si5_Å": 3.04, "bonded": "Si to 1 Si; Si to 1 Pt and 1 Si"}, "after": {"eV_against_the_top_on_the_structures_mesh": -0.98, "parting_Si1–Si5_Å": 4.31, "bonded": "Si to 1 Si; Si to 2 Pt and 1 Si"}}, "at_the_top": {"bonds_to_the_slab_Å": {"Si1–Si(s)": [2.42], "Si5–Pt(s)": [2.35], "Si5–Si(s)": [2.74]}, "own_bonds_Å": {"Si1–H2": 1.49, "Si1–H3": 1.5, "Si1–H4": 1.5, "Si5–H6": 1.51, "Si5–Si7": 2.36, "Si7–H8": 1.5, "Si7–H9": 1.5, "Si7–H10": 1.49}, "bader_charge_e": 0.54, "bader_charges_e": {"Si1": 1.96, "Si5": 0.96, "Si7": 2.07}, "work_function_eV": {"clean": 5.07, "with_it": 4.76}, "d_band_centre_of_the_bonded_atoms_when_clean_eV": -3.52, "largest_move_of_a_slab_atom_Å": 0.18, "wavenumbers_cm-1": "44i 46 67 78 110 121 145 206 250 257 411 444 462 472 489 495 711 817 826 869 885 898 908 2054 2109 2114 2116 2140 2156 2161", "structure_Å": "Si1 0.00 0.00 2.43; H2 -1.45 0.12 2.75; H3 0.70 1.32 2.46; H4 0.63 -0.85 3.49; Si5 0.63 -2.81 1.45; H6 -0.43 -3.07 2.49; Si7 2.67 -2.68 2.64; H8 2.31 -2.74 4.09; H9 3.56 -3.83 2.31; H10 3.37 -1.40 2.34; Si(s) 0.11 -0.50 0.07; Pt(s) -0.06 -2.86 -0.79"}}, "run_times": ["a search for a fragment's poses with the learned potential PET-MAD (106 atoms): 419 s on 16 vCPUs (AMD EPYC).", "a search for a step's saddles with the learned potential PET-MAD (106 atoms): 1,653 s on 16 vCPUs (AMD EPYC).", "rev-vdW-DF2 search for a saddle and its ends in our DFT code, with the learned potential PET-MAD choosing the steps, 2 runs (106 atoms): 423 to 766 s each on 16 vCPUs (AMD EPYC).", "rev-vdW-DF2 relaxation of a slab in our DFT code (96 atoms): 43 s on 16 vCPUs (AMD EPYC).", "rev-vdW-DF2 single point on a slab in our DFT code, with a search for lower electronic states, 3 runs (96 to 106 atoms): 25 to 295 s each on 16 vCPUs (AMD EPYC).", "r²SCAN+rVV10 single point on a slab in our DFT code, with a search for lower electronic states, 2 runs (96 to 106 atoms): 137 to 271 s each on 16 vCPUs (AMD EPYC, Intel Xeon).", "optB88-vdW single point on a slab in our DFT code, with a search for lower electronic states, 2 runs (96 to 106 atoms): 42 to 49 s each on 16 vCPUs (AMD EPYC, Intel Xeon).", "RPBE single point on a slab in our DFT code, with a search for lower electronic states, 2 runs (96 to 106 atoms): 25 to 38 s each on 16 vCPUs (AMD EPYC, Intel Xeon).", "searches for saddles and their ends with a learned potential, and not DFT (106 atoms): 20 s on one shared H100.", "rev-vdW-DF2 force constants of an adsorbate by finite differences in our DFT code, 2 runs (106 atoms): 442 to 468 s each on 16 vCPUs (AMD EPYC)."]}